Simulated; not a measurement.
{"series": "A free film of tetragonal (P4₂/nmc) HfO2 with (110) faces, 6 layers of cations thick, at its crystal's own lattice, with n × (NH3 taken up) on each face of the cell", "what_changes": "the number n", "about": "These values are gathered from the members' own records, and the series may have further members that aren't given here. A pair of members is compared in the methods that have both. The methods disagree on it if two put it in opposite orders, each by more than any stated margin, and it's otherwise too close to tell if one is within that margin. Signs are counted likewise. A percentage is null where the mean size is within the margin. Agreement between methods doesn't show that they're right.", "quantities": [{"quantity": "the mean surface energy of its two faces, against free NH3 at 0 K, in J/m²", "methods_and_checks": ["Single points, in VASP unless another code is named, on r²SCAN+rVV10 structures that the learned potential PET-MAD searched, at 0 K with static nuclei. One-shot HSE06 is HSE06's energy and levels on r²SCAN+rVV10's orbitals, without self-consistency. r²SCAN+rVV10's adsorption energies of water, with no vibrations, against 10 heats measured on oxides' powders: 39% off on average (our mark is 25%), and 10 are too large in size; the changes between them are 59% off (mark 50%), and 26 of 33 go the right way. This missed our marks. r²SCAN+rVV10's adsorption energies of water and ammonia, with no vibrations, against 6 from thermal desorption off single faces of TiO2 and MgO: 24% off on average (our mark is 25%), and 5 are too large in size; the changes between them are 40% off (mark 50%), and 6 of 6 go the right way. This met our marks. r²SCAN+rVV10's surface energies with water, against 7 measured on powders: 62% off on average (our mark is 25%), and 0 are too large in size; the changes between them are 92% off (mark 50%), and 13 of 17 go the right way. This missed our marks. A search with twice the effort, from another seed, found a lower form, by over 0.02 J/m², in 3 of 34 films with an ending or moved ions that keep their phase. The largest gain was 0.09 J/m², or 8% of their mean surface energy. The records give the forms so found, but a film with no such start may have missed as much."], "members": [{"member": "n = 1", "note": "A film that we count as having left this phase is 0.81 J/m² lower in r²SCAN+rVV10. Any faces with which it leaves its phase are passed over, so its faces needn't be those that it has at other thicknesses.", "r²SCAN+rVV10": 1.412, "r²SCAN": 1.264, "PBEsol": 1.143, "LDA": 1.117, "one-shot HSE06": 1.214, "HSE06": 1.208}, {"member": "n = 2", "note": "A film that we count as having left this phase is 0.89 J/m² lower in r²SCAN+rVV10. Any faces with which it leaves its phase are passed over, so its faces needn't be those that it has at other thicknesses.", "r²SCAN+rVV10": 0.993, "r²SCAN": 0.98, "PBEsol": 0.813, "LDA": 0.503, "one-shot HSE06": 1.07, "HSE06": 1.062}], "agreement": {"margin": 0.02, "all methods": {"on_each_member's_sign": {"agree": 2, "disagree": 0}, "on_each_pair's_order": {"agree": 1, "disagree": 0}}, "r²SCAN against r²SCAN+rVV10": {"on_each_member's_sign": {"agree": 2, "disagree": 0}, "on_each_pair's_order": {"agree": 1, "disagree": 0}, "mean_difference": -0.0805, "mean_absolute_difference_as_percent_of_the_mean_size": 6.7, "mean_absolute_difference_in_changes_between_members_as_percent_of_their_mean_size": 32.2}, "PBEsol against r²SCAN+rVV10": {"on_each_member's_sign": {"agree": 2, "disagree": 0}, "on_each_pair's_order": {"agree": 1, "disagree": 0}, "mean_difference": -0.224, "mean_absolute_difference_as_percent_of_the_mean_size": 18.7, "mean_absolute_difference_in_changes_between_members_as_percent_of_their_mean_size": 21.2}, "LDA against r²SCAN+rVV10": {"on_each_member's_sign": {"agree": 2, "disagree": 0}, "on_each_pair's_order": {"agree": 1, "disagree": 0}, "mean_difference": -0.392, "mean_absolute_difference_as_percent_of_the_mean_size": 32.6, "mean_absolute_difference_in_changes_between_members_as_percent_of_their_mean_size": 46.5}, "one-shot HSE06 against r²SCAN+rVV10": {"on_each_member's_sign": {"agree": 2, "disagree": 0}, "on_each_pair's_order": {"agree": 1, "disagree": 0}, "mean_difference": -0.0605, "mean_absolute_difference_as_percent_of_the_mean_size": 11.4, "mean_absolute_difference_in_changes_between_members_as_percent_of_their_mean_size": 65.6}, "HSE06 against r²SCAN+rVV10": {"on_each_member's_sign": {"agree": 2, "disagree": 0}, "on_each_pair's_order": {"agree": 1, "disagree": 0}, "mean_difference": -0.0675, "mean_absolute_difference_as_percent_of_the_mean_size": 11.4, "mean_absolute_difference_in_changes_between_members_as_percent_of_their_mean_size": 65.2}}}, {"quantity": "the film's energy over the compound's usual crystal, against free NH3 at 0 K, in meV per cation", "methods_and_checks": ["Single points, in VASP unless another code is named, on r²SCAN+rVV10 structures that the learned potential PET-MAD searched, at 0 K with static nuclei. One-shot HSE06 is HSE06's energy and levels on r²SCAN+rVV10's orbitals, without self-consistency. r²SCAN+rVV10's adsorption energies of water, with no vibrations, against 10 heats measured on oxides' powders: 39% off on average (our mark is 25%), and 10 are too large in size; the changes between them are 59% off (mark 50%), and 26 of 33 go the right way. This missed our marks. r²SCAN+rVV10's adsorption energies of water and ammonia, with no vibrations, against 6 from thermal desorption off single faces of TiO2 and MgO: 24% off on average (our mark is 25%), and 5 are too large in size; the changes between them are 40% off (mark 50%), and 6 of 6 go the right way. This met our marks. r²SCAN+rVV10's surface energies with water, against 7 measured on powders: 62% off on average (our mark is 25%), and 0 are too large in size; the changes between them are 92% off (mark 50%), and 13 of 17 go the right way. This missed our marks. A search with twice the effort, from another seed, found a lower form, by over 0.02 J/m², in 3 of 34 films with an ending or moved ions that keep their phase. The largest gain was 0.09 J/m², or 8% of their mean surface energy. The records give the forms so found, but a film with no such start may have missed as much."], "members": [{"member": "n = 1", "note": "A film that we count as having left this phase is 0.81 J/m² lower in r²SCAN+rVV10. Any faces with which it leaves its phase are passed over, so its faces needn't be those that it has at other thicknesses.", "r²SCAN+rVV10": 509.6, "r²SCAN": 489.5, "PBEsol": 443.9, "LDA": 416.7, "one-shot HSE06": 483.9, "HSE06": 481.6}, {"member": "n = 2", "note": "A film that we count as having left this phase is 0.89 J/m² lower in r²SCAN+rVV10. Any faces with which it leaves its phase are passed over, so its faces needn't be those that it has at other thicknesses.", "r²SCAN+rVV10": 396.5, "r²SCAN": 412.7, "PBEsol": 354.8, "LDA": 250.6, "one-shot HSE06": 445.0, "HSE06": 441.9}], "agreement": {"margin": 3.0, "all methods": {"on_each_member's_sign": {"agree": 2, "disagree": 0}, "on_each_pair's_order": {"agree": 1, "disagree": 0}}, "r²SCAN against r²SCAN+rVV10": {"on_each_member's_sign": {"agree": 2, "disagree": 0}, "on_each_pair's_order": {"agree": 1, "disagree": 0}, "mean_difference": -1.95, "mean_absolute_difference_as_percent_of_the_mean_size": 4.0, "mean_absolute_difference_in_changes_between_members_as_percent_of_their_mean_size": 32.1}, "PBEsol against r²SCAN+rVV10": {"on_each_member's_sign": {"agree": 2, "disagree": 0}, "on_each_pair's_order": {"agree": 1, "disagree": 0}, "mean_difference": -53.7, "mean_absolute_difference_as_percent_of_the_mean_size": 11.9, "mean_absolute_difference_in_changes_between_members_as_percent_of_their_mean_size": 21.2}, "LDA against r²SCAN+rVV10": {"on_each_member's_sign": {"agree": 2, "disagree": 0}, "on_each_pair's_order": {"agree": 1, "disagree": 0}, "mean_difference": -119.0, "mean_absolute_difference_as_percent_of_the_mean_size": 26.4, "mean_absolute_difference_in_changes_between_members_as_percent_of_their_mean_size": 46.9}, "one-shot HSE06 against r²SCAN+rVV10": {"on_each_member's_sign": {"agree": 2, "disagree": 0}, "on_each_pair's_order": {"agree": 1, "disagree": 0}, "mean_difference": 11.4, "mean_absolute_difference_as_percent_of_the_mean_size": 8.2, "mean_absolute_difference_in_changes_between_members_as_percent_of_their_mean_size": 65.6}, "HSE06 against r²SCAN+rVV10": {"on_each_member's_sign": {"agree": 2, "disagree": 0}, "on_each_pair's_order": {"agree": 1, "disagree": 0}, "mean_difference": 8.7, "mean_absolute_difference_as_percent_of_the_mean_size": 8.1, "mean_absolute_difference_in_changes_between_members_as_percent_of_their_mean_size": 64.9}}}, {"quantity": "the film's gap, in eV", "methods_and_checks": ["Single points, in VASP unless another code is named, on r²SCAN+rVV10 structures that the learned potential PET-MAD searched, at 0 K with static nuclei. One-shot HSE06 is HSE06's energy and levels on r²SCAN+rVV10's orbitals, without self-consistency. The crystals' ionisation energies in HSE06, one-shot or self-consistent, against 9 from photoemission on oxides and GaN: 7% off on average (our mark is 10%), and 3 are too large in size; the changes between them are 71% off (mark 50%), and 24 of 27 go the right way. This missed our marks. A search with twice the effort, from another seed, found a lower form, by over 0.02 J/m², in 3 of 34 films with an ending or moved ions that keep their phase. The largest gain was 0.09 J/m², or 8% of their mean surface energy. The records give the forms so found, but a film with no such start may have missed as much. With hydrogen on the faces, the levels depend on which of several nearly tied arrangements is lowest. In 33 of our first 94 watered films with several forms, those within 0.1 eV of each other differed by over 0.5 eV in the vacuum's step, and by up to 1.9 eV, or 30% of an ionisation energy. One-shot gaps are wider than self-consistent ones by 10% in TiO2, 32% in CeO2, and within 5% of them in our other compounds that had both."], "members": [{"member": "n = 1", "note": "A film that we count as having left this phase is 0.81 J/m² lower in r²SCAN+rVV10. Any faces with which it leaves its phase are passed over, so its faces needn't be those that it has at other thicknesses.", "r²SCAN+rVV10": 4.5, "one-shot HSE06": 5.63, "HSE06": 5.51}, {"member": "n = 2", "note": "A film that we count as having left this phase is 0.89 J/m² lower in r²SCAN+rVV10. Any faces with which it leaves its phase are passed over, so its faces needn't be those that it has at other thicknesses.", "r²SCAN+rVV10": 4.11, "one-shot HSE06": 5.01, "HSE06": 4.8}], "agreement": {"margin": 0.05, "all methods": {"on_each_member's_sign": {"agree": 2, "disagree": 0}, "on_each_pair's_order": {"agree": 1, "disagree": 0}}, "one-shot HSE06 against r²SCAN+rVV10": {"on_each_member's_sign": {"agree": 2, "disagree": 0}, "on_each_pair's_order": {"agree": 1, "disagree": 0}, "mean_difference": 1.01, "mean_absolute_difference_as_percent_of_the_mean_size": 23.6, "mean_absolute_difference_in_changes_between_members_as_percent_of_their_mean_size": 59.0}, "HSE06 against r²SCAN+rVV10": {"on_each_member's_sign": {"agree": 2, "disagree": 0}, "on_each_pair's_order": {"agree": 1, "disagree": 0}, "mean_difference": 0.85, "mean_absolute_difference_as_percent_of_the_mean_size": 19.7, "mean_absolute_difference_in_changes_between_members_as_percent_of_their_mean_size": 82.1}}}, {"quantity": "the crystal's ionisation energy through the film's faces, as their mean, in eV", "methods_and_checks": ["Single points, in VASP unless another code is named, on r²SCAN+rVV10 structures that the learned potential PET-MAD searched, at 0 K with static nuclei. One-shot HSE06 is HSE06's energy and levels on r²SCAN+rVV10's orbitals, without self-consistency. The crystals' ionisation energies in HSE06, one-shot or self-consistent, against 9 from photoemission on oxides and GaN: 7% off on average (our mark is 10%), and 3 are too large in size; the changes between them are 71% off (mark 50%), and 24 of 27 go the right way. This missed our marks. A search with twice the effort, from another seed, found a lower form, by over 0.02 J/m², in 3 of 34 films with an ending or moved ions that keep their phase. The largest gain was 0.09 J/m², or 8% of their mean surface energy. The records give the forms so found, but a film with no such start may have missed as much. With hydrogen on the faces, the levels depend on which of several nearly tied arrangements is lowest. In 33 of our first 94 watered films with several forms, those within 0.1 eV of each other differed by over 0.5 eV in the vacuum's step, and by up to 1.9 eV, or 30% of an ionisation energy. One-shot gaps are wider than self-consistent ones by 10% in TiO2, 32% in CeO2, and within 5% of them in our other compounds that had both."], "members": [{"member": "n = 1", "note": "A film that we count as having left this phase is 0.81 J/m² lower in r²SCAN+rVV10. Any faces with which it leaves its phase are passed over, so its faces needn't be those that it has at other thicknesses.", "r²SCAN+rVV10": 6.74, "one-shot HSE06": 7.45, "HSE06": 7.46}, {"member": "n = 2", "note": "A film that we count as having left this phase is 0.89 J/m² lower in r²SCAN+rVV10. Any faces with which it leaves its phase are passed over, so its faces needn't be those that it has at other thicknesses.", "r²SCAN+rVV10": 5.53, "one-shot HSE06": 6.24, "HSE06": 6.2}], "agreement": {"margin": 0.05, "all methods": {"on_each_member's_sign": {"agree": 2, "disagree": 0}, "on_each_pair's_order": {"agree": 1, "disagree": 0}}, "one-shot HSE06 against r²SCAN+rVV10": {"on_each_member's_sign": {"agree": 2, "disagree": 0}, "on_each_pair's_order": {"agree": 1, "disagree": 0}, "mean_difference": 0.71, "mean_absolute_difference_as_percent_of_the_mean_size": 11.6, "mean_absolute_difference_in_changes_between_members_as_percent_of_their_mean_size": 0.0}, "HSE06 against r²SCAN+rVV10": {"on_each_member's_sign": {"agree": 2, "disagree": 0}, "on_each_pair's_order": {"agree": 1, "disagree": 0}, "mean_difference": 0.695, "mean_absolute_difference_as_percent_of_the_mean_size": 11.3, "mean_absolute_difference_in_changes_between_members_as_percent_of_their_mean_size": 4.1}}}, {"quantity": "the energy of the change from the bare film, against free NH3 at 0 K, in eV for each (NH3 taken up)", "methods_and_checks": ["Single points, in VASP unless another code is named, on r²SCAN+rVV10 structures that the learned potential PET-MAD searched, at 0 K with static nuclei. One-shot HSE06 is HSE06's energy and levels on r²SCAN+rVV10's orbitals, without self-consistency. r²SCAN+rVV10's adsorption energies of water, with no vibrations, against 10 heats measured on oxides' powders: 39% off on average (our mark is 25%), and 10 are too large in size; the changes between them are 59% off (mark 50%), and 26 of 33 go the right way. This missed our marks. r²SCAN+rVV10's adsorption energies of water and ammonia, with no vibrations, against 6 from thermal desorption off single faces of TiO2 and MgO: 24% off on average (our mark is 25%), and 5 are too large in size; the changes between them are 40% off (mark 50%), and 6 of 6 go the right way. This met our marks. r²SCAN+rVV10's surface energies with water, against 7 measured on powders: 62% off on average (our mark is 25%), and 0 are too large in size; the changes between them are 92% off (mark 50%), and 13 of 17 go the right way. This missed our marks. A search with twice the effort, from another seed, found a lower form, by over 0.02 J/m², in 3 of 34 films with an ending or moved ions that keep their phase. The largest gain was 0.09 J/m², or 8% of their mean surface energy. The records give the forms so found, but a film with no such start may have missed as much."], "members": [{"member": "n = 1", "note": "A film that we count as having left this phase is 0.81 J/m² lower in r²SCAN+rVV10. Any faces with which it leaves its phase are passed over, so its faces needn't be those that it has at other thicknesses.", "r²SCAN+rVV10": -1.419, "r²SCAN": -1.194, "PBEsol": -1.268, "LDA": -1.845, "one-shot HSE06": -1.057, "HSE06": -1.061}, {"member": "n = 2", "note": "A film that we count as having left this phase is 0.89 J/m² lower in r²SCAN+rVV10. Any faces with which it leaves its phase are passed over, so its faces needn't be those that it has at other thicknesses.", "r²SCAN+rVV10": -1.049, "r²SCAN": -0.828, "PBEsol": -0.901, "LDA": -1.421, "one-shot HSE06": -0.646, "HSE06": -0.65}], "agreement": {"margin": 0.03, "all methods": {"on_each_member's_sign": {"agree": 2, "disagree": 0}, "on_each_pair's_order": {"agree": 1, "disagree": 0}}, "r²SCAN against r²SCAN+rVV10": {"on_each_member's_sign": {"agree": 2, "disagree": 0}, "on_each_pair's_order": {"agree": 1, "disagree": 0}, "mean_difference": 0.223, "mean_absolute_difference_as_percent_of_the_mean_size": 18.1, "mean_absolute_difference_in_changes_between_members_as_percent_of_their_mean_size": 1.1}, "PBEsol against r²SCAN+rVV10": {"on_each_member's_sign": {"agree": 2, "disagree": 0}, "on_each_pair's_order": {"agree": 1, "disagree": 0}, "mean_difference": 0.149, "mean_absolute_difference_as_percent_of_the_mean_size": 12.1, "mean_absolute_difference_in_changes_between_members_as_percent_of_their_mean_size": 0.8}, "LDA against r²SCAN+rVV10": {"on_each_member's_sign": {"agree": 2, "disagree": 0}, "on_each_pair's_order": {"agree": 1, "disagree": 0}, "mean_difference": -0.399, "mean_absolute_difference_as_percent_of_the_mean_size": 32.3, "mean_absolute_difference_in_changes_between_members_as_percent_of_their_mean_size": 14.6}, "one-shot HSE06 against r²SCAN+rVV10": {"on_each_member's_sign": {"agree": 2, "disagree": 0}, "on_each_pair's_order": {"agree": 1, "disagree": 0}, "mean_difference": 0.383, "mean_absolute_difference_as_percent_of_the_mean_size": 31.0, "mean_absolute_difference_in_changes_between_members_as_percent_of_their_mean_size": 11.1}, "HSE06 against r²SCAN+rVV10": {"on_each_member's_sign": {"agree": 2, "disagree": 0}, "on_each_pair's_order": {"agree": 1, "disagree": 0}, "mean_difference": 0.379, "mean_absolute_difference_as_percent_of_the_mean_size": 30.7, "mean_absolute_difference_in_changes_between_members_as_percent_of_their_mean_size": 11.1}}}, {"quantity": "the mean surface stress, in N/m", "methods_and_checks": ["Single points, in VASP unless another code is named, on r²SCAN+rVV10 structures that the learned potential PET-MAD searched, at 0 K with static nuclei. One-shot HSE06 is HSE06's energy and levels on r²SCAN+rVV10's orbitals, without self-consistency. It hasn't been checked against measurements. A search with twice the effort, from another seed, found a lower form, by over 0.02 J/m², in 3 of 34 films with an ending or moved ions that keep their phase. The largest gain was 0.09 J/m², or 8% of their mean surface energy. The records give the forms so found, but a film with no such start may have missed as much."], "members": [{"member": "n = 1", "note": "A film that we count as having left this phase is 0.81 J/m² lower in r²SCAN+rVV10. Any faces with which it leaves its phase are passed over, so its faces needn't be those that it has at other thicknesses.", "r²SCAN+rVV10": -0.56}, {"member": "n = 2", "note": "A film that we count as having left this phase is 0.89 J/m² lower in r²SCAN+rVV10. Any faces with which it leaves its phase are passed over, so its faces needn't be those that it has at other thicknesses.", "r²SCAN+rVV10": -1.89}]}]}